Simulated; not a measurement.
{"property": "XPS core-level shifts at a defect", "host": "In₀.₅Ga₀.₅As, with In and Ga in alternate (001) planes (the real alloy is mostly random)", "formula": "InGaAs2", "space_group": "P-4m2", "defect": "Si on a site of In", "symbol": "Si_In(+1)", "charge": 1, "series": ["Core-level shifts of Si in In₀.₅Ga₀.₅As, with In and Ga in alternate (001) planes (the real alloy is mostly random)", "Core-level shifts of the host's atoms around a guest on a site of In in In₀.₅Ga₀.₅As, with In and Ga in alternate (001) planes (the real alloy is mostly random)"], "method": "Every value is calculated by DFT, and not measured, in the plane-wave PAW program VASP 6.6.1. The cell has 216 sites, on a lattice from r²SCAN in our DFT code, with one mean-value k-point, a cutoff of 410 eV, a finer grid for the density than usual and the PAW files As_GW, Ga_GW, In and Si_GW. The Ga that gets a hole has Ga_d_GW instead, whose d shell is in the valence, both with the hole and without, but not in the relaxation or the table of atoms. The start is the lowest state of this charge in an earlier search of many sites, shapes and spins, in r²SCAN and HSE06. Its relaxation is in the meta-GGA r²SCAN, as a closed shell. That state's bonds, charges and core levels are used to choose at most three atoms, within 5.5 Å of the defect. On that structure, r²SCAN, the screened hybrid HSE06 and the GGA PBEsol give each one's binding energy as the difference of two total energies (ΔSCF), without and with a whole core hole. Its electron leaves the cell, the valence electrons relax, and the atoms and the other core electrons are held. The hole has no spin, and there is no spin–orbit coupling. Such an energy holds a constant of the PAW file, so only its shift is given, from a reference in the same supercell. Our own code aligns each cell with the perfect one by its far atoms' core levels, and takes out the potential of a charged defect's images, as Kumagai and Oba's point charges (Phys. Rev. B 89, 195205) in the crystal's calculated static permittivity. Bader charges are from critic2, with the smooth valence density summed in the whole density's basins, so they can differ from all-electron ones. The warm-ups start from neutral atoms' density, which in a charged cell draws a harmless warning from VASP's mixer (BRMIX).", "definitions": "A positive shift is to a higher binding energy. It's that between two peaks of one sample, with one Fermi level, in the limit of few defects. A defect that moves the Fermi level also moves all the peaks together, which isn't counted. A charged defect's own potential is counted, with no screening by free carriers or by a nearby defect of the other sign. The initial-state part is from the Kohn–Sham core level in the ground state, and the screening part is the rest, which is negative where the electrons screen the hole better than at the reference. The final state is the one that an SCF with a closed shell reached, and there are no satellites, widths or intensities. Few atoms lie beside a dilute defect, so a shift doesn't show that its peak could be seen. A small v is a vacancy.", "lab_check": "This method missed its lab check, whose mark was a mean miss of 25%. On 36 shifts of a host's atom with one or two known bonds changed, r²SCAN's mean miss was 0.63 eV, or 56% of the measured shifts' mean size (59% in HSE06 and 52% in PBEsol). Of the 34 that were measured at 0.3 eV or more, it gave 33 the right sign and 1 almost no shift, but it gave the smaller shift of Si–H in silicon the wrong sign. All are lines of O, C, Si, Ge or As, so no metal's line was checked, and none was measured at a lone defect in a bulk crystal. They are of the same bond at a surface, at an interface or in a film, where its strain, screening and charge differ. Our shift was too large in 13 of the 14 where our defect was charged (mostly O–H), and too small in 15 of the 22 where it was neutral. On 6 shifts between two forms of a guest, mostly in heavily doped or implanted samples, r²SCAN's mean miss was 2.55 eV (89%), with every sign right. Most of that miss is from two shifts in SiO₂ between forms of opposite charge, which it made about 2.5 times too large.", "known_error": "In our tests in r²SCAN, a cell about twice as large moved 35 shifts at 16 charged defects by a mean 0.02 eV (1.5% of their mean size) and at most 0.08, and 12 shifts at 6 neutral ones by a mean 0.04 eV (6%) and at most 0.15, at a deep defect in silicon. A cutoff of 600 eV with harder PAW files for the light elements moved 20 shifts by a mean 0.01 eV (0.7%). Like atoms' core levels in the perfect cells differ by up to 0.04 eV, and mostly by under 0.01, so a shift of under 0.1 eV means little. Searching 61 defects again, with three times the random moves, found a lower state at 7 of their 183 stable charges (4%).", "notes": ["With one k-point, atoms that should be alike beside a deep defect in silicon can differ in their places and shifts, and the most shifted of them is the one given. This host's narrow gap probably gives it the same error.", "In our tests on a few gas molecules, the frozen core of this PAW file for Si made Si 2p shifts about 10% larger than all-electron ΔSCF's in PySCF with bonds to F or Cl, and about 20% with bonds to O.", "This PAW file for As freezes the shallow 3d shell that holds the hole, which can put its shifts off, above all beside O or F. "], "lines": [{"line": "Si 2p", "atom": "Si1", "which": "the defect's own Si", "neighbours_in_r²SCAN": "4 As at 2.41 Å", "Bader_charge_in_r²SCAN_e": 1.09, "against": "the line of Si_Ga(+1) in the same crystal", "shift_eV": {"r²SCAN": -0.09, "HSE06": -0.1, "PBEsol": -0.08}, "agreement_between_methods": "The three methods agree that it's within 0.1 eV of zero. They span 0.02 eV.", "parts_in_r²SCAN_eV": {"initial_state": -0.08, "screening": -0.01}, "alignment_and_images_included_in_r²SCAN_eV": -0.01, "reference_sites_in_r²SCAN": [{"neighbours": "4 As at 2.40 Å", "Bader_charge_e": 1.15}]}, {"line": "As 3d", "atom": "As3", "which": "the As whose bonds the defect changes most, or one of several such, which is on or near a site of its own, 2.4 Å from the nearest part of the defect", "neighbours_in_r²SCAN": "1 Si at 2.41 Å, 2 Ga at 2.55 Å and 1 In at 2.67 Å", "Bader_charge_in_r²SCAN_e": -0.74, "against": "the line of As in the perfect crystal", "shift_eV": {"r²SCAN": 0.61, "HSE06": 0.62, "PBEsol": 0.55}, "agreement_between_methods": "The three methods agree on the sign. They span 0.07 eV, or 12% of their mean size.", "parts_in_r²SCAN_eV": {"initial_state": 0.61, "screening": 0.0}, "alignment_and_images_included_in_r²SCAN_eV": 0.14, "reference_sites_in_r²SCAN": [{"neighbours": "2 Ga at 2.48 Å and 2 In at 2.63 Å", "Bader_charge_e": -0.69}]}, {"line": "Ga 2p", "atom": "Ga15", "which": "of the Ga at and around the defect, the one with the largest initial-state shift, which is on or near a site of its own, 4.1 Å from the nearest part of the defect", "neighbours_in_r²SCAN": "4 As at 2.46 to 2.55 Å", "Bader_charge_in_r²SCAN_e": 0.68, "against": "the line of Ga in the perfect crystal", "shift_eV": {"r²SCAN": 0.26, "HSE06": 0.27, "PBEsol": 0.24}, "agreement_between_methods": "The three methods agree on the sign. They span 0.03 eV, or 12% of their mean size.", "parts_in_r²SCAN_eV": {"initial_state": 0.26, "screening": 0.0}, "alignment_and_images_included_in_r²SCAN_eV": 0.14, "reference_sites_in_r²SCAN": [{"neighbours": "4 As at 2.48 Å", "Bader_charge_e": 0.68}]}], "structure_in_r²SCAN": {"shape": "One Si lies on a 4-fold site of In, with 4 As at 2.41 Å.", "largest_force_eV_per_Å": 0.02, "triplet_above_the_closed_shell_at_this_structure_and_k_point_eV": 1.16, "nearest_and_most_shifted_atoms": {"columns": "atom, x, y and z (Å from the defect's middle), Bader charge (e), and initial-state shift (eV; As 3d, Ga 2p, In 3d and Si 2p) from its own site in the perfect crystal, or for one of the defect's own atoms from its reference. The initial-state shifts of Ga and In are rough here, with the d shell frozen, which has moved them by up to 0.6 eV, or more than their size", "rows": ["Si1 0.000 0.000 0.000 +1.09 -0.08", "As2 0.000 1.915 1.465 -0.74 +0.60", "As3 0.000 -1.914 1.466 -0.74 +0.61", "As4 1.915 -0.001 -1.465 -0.74 +0.61", "As5 -1.915 -0.001 -1.465 -0.74 +0.61", "In6 4.122 0.003 0.030 +0.71 +0.25", "In7 0.000 -4.122 -0.029 +0.71 +0.25", "In8 -4.123 0.003 0.030 +0.71 +0.25", "Ga9 2.027 2.090 -2.921 +0.68 +0.30", "Ga10 -2.027 2.090 -2.921 +0.68 +0.30", "Ga11 -2.090 2.027 2.922 +0.68 +0.30", "Ga12 2.090 2.027 2.922 +0.68 +0.30", "In13 0.000 4.126 -0.028 +0.71 +0.25", "Ga14 2.091 -2.029 2.922 +0.68 +0.31", "Ga15 -2.091 -2.029 2.922 +0.68 +0.31", "Ga16 -2.028 -2.093 -2.922 +0.68 +0.30"]}, "references": {"Si_Ga(+1)": "One Si lies on a 4-fold site of Ga, with 4 As at 2.40 Å."}, "primitive_cell_Å": ["4.1530 0.0000 0.0000", "0.0000 4.1530 0.0000", "0.0000 0.0000 5.9224"], "supercell_matrix": [[3, -3, 0], [3, 3, 0], [0, 0, 3]], "nearest_image_Å": 17.6}, "run_times": ["r²SCAN relaxation in VASP, with core levels and a triplet's single point, 2 runs (216 atoms): 1,387 to 2,156 s each on 16 vCPUs (AMD EPYC).", "r²SCAN relaxation of the perfect cell in VASP, with core levels (216 atoms): 1,506 s on 16 vCPUs (AMD EPYC).", "r²SCAN single point in VASP, and its Bader charges in critic2, 3 runs (216 atoms): 887 to 1,067 s each on 16 vCPUs (AMD EPYC, Intel Xeon).", "r²SCAN single points without a core hole and with each, in VASP, from a semilocal warm-up, 5 runs (216 atoms): 770 to 2,279 s each on 16 vCPUs (AMD EPYC).", "HSE06 single point without a core hole, in VASP, from a semilocal warm-up, 5 runs (216 atoms): 2,201 to 3,449 s each on 16 vCPUs (AMD EPYC).", "HSE06 single point with a core hole, in VASP, from a semilocal warm-up, 6 runs (216 atoms): 2,349 to 3,536 s each on 16 vCPUs (AMD EPYC).", "PBEsol single points without a core hole and with each, in VASP, from a semilocal warm-up, 5 runs (216 atoms): 523 to 1,661 s each on 16 vCPUs (AMD EPYC, Intel Xeon).", "PBEsol single point without a core hole, in VASP, from a semilocal warm-up (216 atoms): 262 s on 16 vCPUs (AMD EPYC)."]}